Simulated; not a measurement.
{"formula": "ZrCu2Zn3", "space_group": "P6/mmm", "property": "optical response and colour of a metal", "method": {"name": "r²SCAN", "program": "dft", "known_error": "In our tests on 21 metals, its reflectance near 633 nm missed the measured one by 4 percentage points in the median, but by 19 to 28 in copper, TiN and AuAl₂, and in an earlier test by 38 in VN."}, "notes": ["The spectrum is that of independent particles, without local fields or spin–orbit coupling. The free electrons' damping isn't calculated, but taken as 0.1 eV. The transitions between bands are smeared by 0.1 eV, and their lifetimes, which would smooth peaks and dips, are left out.", "A reflectance is a flat surface's at normal incidence, and the colour is that of its mirror reflection in daylight. They and ε are means over polarisations. The film is free-standing and has that mean ε, and the sunlight is AM1.5G. The sphere is far smaller than the wavelength, and a value for a range is a mean over photon energy.", "r²SCAN puts the filled d bands of Cu too high, so any transitions from them begin too low, in a true metal by some tenths of an eV.", "The lowest plasmon is taken as the first energy at which ε₁ rises through zero with an ε₂ under 2, or under 5 if that zero is sharp. The strongest peak of energy loss can lie far higher. Over 8 eV ε₁ often grazes zero, so the plasmon can be many eV wide, and another zero could have counted. Its energy hasn't been tested against measurement."], "values": {"unscreened_plasma_energy_of_free_electrons_eV": 4.56, "least_unscreened_plasma_energy_over_polarisations_eV": 4.03, "polarisation_of_plasmon_and_onset": "along c", "lowest_plasmon_eV": 13.15, "interband_onset_eV": null, "reflectance_percent": {"450 nm": 45, "550 nm": 50, "633 nm": 60, "650 nm": 61}, "permittivity_at_633_nm": {"ε1": -6.8, "ε2": 14}, "interband_ε2": {"0.5 eV": 84, "0.75 eV": 49, "1 eV": 36, "1.25 eV": 34, "1.5 eV": 26, "2 eV": 13, "3 eV": 11, "5 eV": 11}, "plasmonic_quality_−ε1/ε2_at_633_nm": 0.47, "colour_CIELAB": {"L*": 77, "a*": 5, "b*": 8, "C*": 9}, "sunlight_absorbed_by_an_opaque_piece_percent": 39, "daylight_through_a_10_nm_film_percent": 34, "width_of_hyperbolic_range_eV": 0.0, "absorption_of_a_small_sphere_in_water_um2_per_um3": {"400 to 700 nm": 20, "700 to 1350 nm": 4.9}, "mean_interband_ε2_from_800_to_2500_nm": 44}, "structure": {"cell": {"a": 4.949, "c": 4.101}, "sites": [["Zr", "1a", 0, 0, 0], ["Cu", "2c", "1/3", "2/3", 0], ["Zn", "3g", 0.5, 0, 0.5]], "relaxed_in": "r²SCAN", "starting_structure": "a calculated one from the Alexandria database"}, "ground_state": {"method": "r²SCAN", "program": "dft", "energy_above_hull_meV_per_atom": 2, "magnetic_order": "none"}, "notes_on_the_results": {"notes": ["The free electrons' plasma energy is 4.56 eV (4.0 across c and 5.5 along c). The plasmon is given for light polarised along c, where the crystal conducts best. That polarisation's ε₁ first rises through zero at 2.34 eV, but with an ε₂ of 8.0 that is too damped to count as a plasmon. The lowest zero that is sharp, or has little loss, is the plasmon at 13.15 eV.", "Up to 8 eV, the mean ε₂ of the transitions between bands has local peaks of 86 at 0.5 eV and 16 at 4.1 eV. For light polarised along c, the ε₂ of the transitions between bands is already over 1 at 0.3 eV, the lowest energy that is looked at, so no onset is given. A clear window, in which it stays under 1 just above the plasmon, is looked for only where the plasmon lies under 5 eV.", "At 633 nm, depending on the polarisation, it reflects 61% across c and 57% along c, a contrast of 3 points by the unrounded values.", "Between 0.5 and 5 eV, a small sphere of it in water absorbs with its most prominent peak at 3.56 eV, where its cross-section for each volume is 27 μm² per μm³ and ε is 1.0 + 10i for the polarisation that absorbs most. By 5 eV that cross-section has risen further, to 48. The sphere's plasmon needs ε₁ near −3.5 and a small ε₂.", "From 2.34 eV to 3.19 eV, ε₁ is negative for one polarisation and positive for another, and that is the widest of several such stretches. But to count as hyperbolic it has to be larger in size than ε₂ in both, and no such range is 0.05 eV wide. Within that stretch it comes nearest at 2.43 eV, where ε is −2.7 + 13i across c and 1.7 + 7.5i along c."]}, "run_times": {"this_property": ["r²SCAN single point with independent-particle optics (6 atoms, 891 k-points, 77 bands, k·p interpolation between the k-points): 42 s on 4 vCPUs (AMD EPYC)."]}}